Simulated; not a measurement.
{"material": "amorphous Ta₄₈Hf₂₆Al₁₅Nb₁₁ oxide", "nominal_atomic_percent": {"Al": 4.66, "Hf": 8.07, "Nb": 3.42, "O": 68.94, "Ta": 14.91}, "how_its_cells_were_made": "The learned potential PET-MAD-S 1.6 cooled 6 melts of about 100 atoms (starting temperature 4000 to 4400 K) at 88 to 98 K/ps, with its pressure corrected to DFT's, to 45% of their starting temperature, and then to 300 K in a few ps. VASP, in r²SCAN+rVV10 without spin, then relaxed each glass's atoms and volume at 0 K. Springs kept the hot anions from pairing. So fast a quench leaves more disorder than a real glass has, and the composition may really crystallise or unmix.", "cell": "Number 4 of 6. One cell's values scatter about the glass's.", "atoms_in_the_cell": {"Al": 5, "Hf": 8, "Nb": 4, "O": 71, "Ta": 15}, "structure": {"method": "A learned potential's quench, last relaxed in r²SCAN+rVV10 by our DFT code.", "cubic_cell_side_angstrom": 11.259, "positions_angstrom": {"Al": [[0.55, 0.18, 3.11], [4.16, 10.94, 10.7], [1.69, 2.5, 9.38], [4.3, 5.22, 1.14], [5.22, 3.1, 3.08]], "Hf": [[6.05, 8.98, 4.66], [8.49, 6.63, 5.3], [8.25, 7.68, 10.7], [7.55, 4.55, 9.27], [6.13, 3.92, 5.84], [3.93, 6.15, 4.68], [4.11, 10.62, 2.23], [5.92, 6.76, 7.65]], "Nb": [[7.1, 5.88, 2.64], [10.92, 4.64, 7.58], [2.65, 2.24, 1.26], [4.91, 2.72, 8.96]], "O": [[9.23, 3.76, 8.15], [10.23, 2.66, 1.07], [3.01, 8.95, 2.61], [9.18, 0.84, 4.76], [3.61, 10.83, 6.86], [8.98, 8.42, 8.87], [8.83, 6.58, 3.2], [0.5, 9.56, 8.24], [0.49, 3.34, 6.4], [3.15, 3.29, 8.99], [3.11, 9.98, 9.48], [1.32, 10.86, 5.99], [10.44, 7.54, 4.99], [5.62, 4.32, 9.74], [1.29, 2.29, 11.09], [0.98, 5.96, 6.9], [5.79, 4.44, 1.94], [2.91, 2.07, 5.2], [0.4, 3.63, 9.12], [1.88, 7.54, 0.49], [0.07, 4.65, 4.04], [7.11, 5.04, 7.32], [1.7, 2.84, 2.72], [0.48, 5.15, 0.14], [7.19, 6.57, 9.36], [10.73, 6.01, 9.0], [0.33, 1.43, 4.38], [10.36, 1.17, 7.25], [4.15, 9.29, 0.27], [7.44, 5.04, 4.57], [4.59, 10.78, 4.27], [4.26, 1.8, 2.42], [4.32, 6.45, 11.19], [1.61, 0.97, 8.58], [5.88, 9.4, 2.57], [7.28, 0.18, 3.06], [10.38, 10.67, 10.2], [9.87, 5.42, 6.16], [5.56, 11.23, 0.74], [10.79, 10.17, 3.86], [4.66, 1.03, 9.68], [8.19, 8.63, 4.37], [4.49, 8.0, 5.34], [8.93, 4.66, 10.78], [4.77, 4.3, 4.29], [0.12, 7.7, 2.55], [10.26, 7.7, 11.09], [2.35, 4.78, 5.05], [9.82, 9.91, 6.5], [8.82, 9.2, 1.82], [4.7, 7.83, 8.8], [7.19, 9.26, 11.02], [4.84, 5.56, 6.43], [1.96, 7.35, 9.35], [7.15, 2.47, 9.13], [5.16, 2.7, 7.13], [6.32, 2.41, 4.28], [7.37, 6.61, 0.98], [3.35, 6.02, 2.48], [7.0, 7.65, 6.28], [8.38, 11.25, 8.47], [2.28, 11.22, 3.34], [5.88, 6.93, 3.49], [3.03, 0.37, 0.69], [9.84, 2.01, 9.93], [0.09, 0.23, 1.48], [1.99, 7.15, 4.4], [7.67, 2.13, 6.46], [6.72, 10.61, 5.71], [8.37, 0.45, 0.71], [3.52, 3.73, 0.65]], "Ta": [[0.5, 6.15, 5.12], [1.32, 3.23, 4.66], [9.83, 9.95, 8.47], [9.79, 8.6, 3.28], [7.12, 10.34, 1.35], [10.53, 3.71, 10.87], [8.6, 1.83, 8.09], [3.57, 7.91, 10.3], [7.33, 0.82, 4.79], [10.09, 0.78, 0.21], [2.02, 7.48, 2.37], [0.45, 6.78, 10.42], [3.05, 0.24, 5.16], [2.08, 10.58, 8.03], [10.65, 0.14, 5.74]]}}, "density": {"method": "The volume that VASP's r²SCAN+rVV10 gave after the learned potential's quench.", "known_error": "It was 4% from the measured density (root mean square) in 45 oxide glasses and dense films.", "g_per_cm3": 6.73}, "thermal_conductivity": {"method": "Calculated by the harmonic theory of Allen and Feldman, in r²SCAN+rVV10 without spin, by our plane-wave PAW DFT code. That relaxed the cell's atoms again at its volume, to 0.003 eV/Å, and found its force constants by perturbation theory, at 500 eV and Γ. They were interpolated to 4×4×4 wavevectors, with the long-ranged forces of the Born charges. A mode's diffusivity sums its couplings to the others by the heat flux, and we gave that sum's delta function a Gaussian's standard deviation of 1.1 meV, which is four spacings of the lower half of the modes. The modes have Bose–Einstein statistics, and the structure is frozen at every temperature. Anharmonicity, the long free paths of sound waves, any electrons' heat and a film's interfaces are left out.", "known_error": "It usually reads low, and it failed its check on films. For about 55 bulk oxide glasses at room temperature, it gave a median 0.8 of the measured value, and 0.65 to 1.1 for eight in ten. About a quarter of those were measured as diffusivities, which we multiplied by our own heat capacities. For 19 oxide and nitride films the median was 0.8 too, but that range was 0.5 to 1.6, and it predicted the changes between one laboratory's films no better than assuming none. In–Zn and In–Ga–Zn oxides read 0.45 to 0.75, and no oxide of Hf or Zr could be checked. Other temperatures are nearly unchecked, and the cold values can be much lower still, as Si₃N₄'s was at 100 K.", "at_300_k_w_per_m_k": 0.619, "along_x_y_and_z_at_300_k_w_per_m_k": [0.636, 0.575, 0.645], "by_temperature_w_per_m_k": {"100 K": 0.313, "150 K": 0.422, "200 K": 0.506, "250 K": 0.57, "300 K": 0.619, "400 K": 0.684, "500 K": 0.722, "600 K": 0.746}}, "dielectric_response": {"method": "Perturbation theory in r²SCAN+rVV10 by our DFT code, on a shifted 2×2×2 mesh, with the ions' part from the harmonic modes at Γ. One soft mode can dominate that part in a cell.", "known_error": "These weren't themselves checked against measurements. In 356 oxide cells both constants were a median 2% above those of a method in VASP, whose static constant erred by about 25% against measured oxides. That one was 1.6 to 1.8 times too high for five of nine films with much La or Zr, and only 0.4 to 0.6 of the four highest measured constants, those of Nb₂O₅, SrTa₂O₆, LaLuO₃ and a bismuth borate.", "electronic_dielectric_constant": 3.9, "static_dielectric_constant": 16.0, "mean_born_charges_e": {"Al": 3.25, "Hf": 5.08, "Nb": 5.57, "O": -2.33, "Ta": 5.74}}, "run_times": ["r²SCAN+rVV10 relaxation, perturbation theory with a field and Allen–Feldman sums in our DFT code (103 atoms): 672 s on 16 vCPUs (AMD EPYC)."]}